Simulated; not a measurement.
{"formula": "Sr5Sn4", "space_group": "C2/m", "property": "orbital make-up of the electronic states", "method": {"name": "r²SCAN, with Löwdin's projections of the states", "program": "our DFT code", "known_error": "In our tests on 61 crystals, our DFT code and VASP agreed within 0.05 eV on a centre and 1 point on a share nine times in ten, but another choice of orbitals often changes a share by 10 to 60% of itself, and typically moves a centre by 0.1 eV, or by 0.3 for an early metal's d and 0.7 for a metal's p."}, "notes": ["Our DFT code projects the states on free atoms' orbitals, made orthogonal by Löwdin's method, and our own script averages over energy, so counts and shares are approximate.", "A shell's centre is the mean energy of the middle 80% of its filled states, over all its element's atoms, and its marks are the means around their 10% and 90% points. Its count includes its share of the bonds, so a formally empty shell has one too.", "Energies are from the Fermi level, and states are counted down to −17 eV. A shell may have gaps between its marks, so its centre is a mean and needn't be a level. Weight in a distant band can pull a mark far out, and the centre too.", "Densities of states are of both spins, and are converged to about 5%, except beside narrow peaks and in dips. Those at the Fermi level are averaged over about 0.1 eV, so beside a steep edge they take in its tail.", "The rest of the states lies in shells that aren't named, such as most elements' outer s, or in no orbital, as between the atoms. Most metals' empty p shells aren't projected on, so their neighbours' counts and shares take in part of that weight.", "The empty d shell of Sr is projected on for the shares, and not for the counts.", "The d shell of Sr is wide enough to take in part of the neighbours' states, so its weight at the Fermi level can be too high.", "These states are calculated without spin–orbit coupling, which would split Sn 5p."], "structure": {"cell": {"a": 11.964, "b": 5.159, "c": 11.306, "beta": 111.88}, "sites": [["Sr", "2a", 0, 0, 0], ["Sr", "4i", 0.096, 0, 0.3935], ["Sr", "4i", 0.2429, 0, 0.8251], ["Sn", "4i", 0.3822, 0, 0.3893], ["Sn", "4i", 0.4505, 0, 0.1637]], "relaxed_in": "r²SCAN", "starting_structure": "a calculated one from the Alexandria database"}, "values": {"filled_shells": {"Sn 5s": {"electrons_per_atom": 1.6, "centre_eV": -7.25, "lower_mark_eV": -8.8, "upper_mark_eV": -4.7}, "Sn 5p": {"electrons_per_atom": 3.8, "centre_eV": -1.9, "lower_mark_eV": -4.0, "upper_mark_eV": -0.9}}, "states_at_the_fermi_level_per_eV_per_atom": 0.27, "mean_states_per_eV_per_atom_in_ranges_from_the_fermi_level": {"−1.5 to 0 eV": 0.53, "−0.3 to 0 eV": 0.16, "0 to 0.3 eV": 0.5, "0 to 1.5 eV": 0.64}, "shares_at_the_fermi_level_percent": {"Sr 4d": 55, "Sn 5p": 30, "Sn 5s": 3, "the rest": 11}, "states_at_the_fermi_level_per_eV_per_atom_of_its_element": {"Sr 4d": 0.27, "Sn 5s": 0.02, "Sn 5p": 0.18}}, "ground_state": {"method": "r²SCAN", "program": "our DFT code", "energy_above_hull_meV_per_atom": 24, "magnetic_order": "none"}, "notes_on_the_results": {"notes": ["Within 1.5 eV of the Fermi level the density of states, per eV and atom and averaged over about 0.1 eV, is highest (1.10) at −1.45 eV. It stays above half of that from −2.48 to −0.78 eV, which reaches beyond those 1.5 eV. Within 1.5 eV of the Fermi level it is lowest (0.13) at −0.25 eV."]}, "run_times": {"this_property": ["Our DFT code, r²SCAN single point with density of states, 2 runs (9 atoms, 8×8×8 k-mesh, 15×15×15 k-mesh for the density of states): 1.9 to 2.0 min each on 16 vCPUs (AMD EPYC).", "Of these, the runs added for the analysis of the shells (methods run: r²SCAN) used 30 vCPU-minutes.", "Of these, the runs added for the analysis of the Fermi level (methods run: r²SCAN) used 32 vCPU-minutes.", "A calculation may also rest on runs that weren't added for it."]}}